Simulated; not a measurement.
{"layers_of": "C2H5", "formula": "C2H5", "series": "Only the coverage changes.", "face": "Cu(111)", "about": "Part of a network of reactions for the thermal atomic layer deposition of Cu on itself. The slab was cut from the crystal at rev-vdW-DF2's lattice (a = 3.608 Å), and is 6.2 Å thick, with its lowest 50% of atoms held. In rev-vdW-DF2's tests of this slab with Cl, CO and an adatom, a finer k-mesh than the energies' moved an energy of adsorption by up to 0.02 eV (1.4%), a wider cell (where the site was the same) by 0.03 eV (2.2%), and more held layers by 0.04 eV (3.0%), where the percentages are of those energies' mean size.", "method": "Plane-wave PAW DFT in our DFT code. rev-vdW-DF2 made the structures and vibrations, from starts that learned potentials proposed, and r²SCAN+rVV10, optB88-vdW and RPBE are single points on those structures. optB88-vdW is close kin to rev-vdW-DF2, so their agreement shows little. RPBE has no dispersion, so it binds large fragments too weakly, to the slab and to each other. A star marks what is adsorbed. Energies are electronic, with no zero-point energy unless they say so. PET-MAD ran with D3 dispersion. The slab is Cu64, with its lowest 32 atoms held, in a cell of 0.90 nm² by 22.5 Å, with a dipole correction. Its k-mesh is 2×2 shifted for structures and 4×4 shifted for energies, which are extrapolated from a Gaussian smearing of 0.2 eV. Each energy had a search for lower electronic states. rev-vdW-DF2's also tested for a magnet, and the other methods have spin only where it found one. Each layer is the lowest that was found with every copy whole and touching the slab, and with no atom of the slab over about 1.8 Å from its site. It has to repeat with the cell, so an order that doesn't fit is missed. Copies may not come within bonding distance, of about 1.25 single bonds, except by metal, Si or B atoms, or as bare P. Nothing here tests a layer against breaking up, or against a compound of the film.", "known_errors": ["Against 9 binding energies of H, O and small molecules on Ru, Rh and Ir, derived from measurements, the mean absolute error was 0.33 eV (29% of the mean size) in rev-vdW-DF2, 0.49 (43%) in r²SCAN+rVV10, 0.33 (29%) in optB88-vdW and 0.29 (25%) in RPBE. In rev-vdW-DF2, all of them were too strong. RPBE's error is mostly that of NH₃ and two alkanes, which it binds too weakly or not at all. In rev-vdW-DF2, 7 differences between them of over 0.2 eV (0.61 on average) were 25% off, and 100% had the right sign. So rev-vdW-DF2 missed our pass mark (0.2 eV and 25%, with differences under 50% off and 85% right in sign). Trends between faces are barely tested. No measured case had a halogen, a precursor or a large ligand, or was on Mo or a compound.", "Against the 7 densest layers seen in vacuum on Ru and Rh, the mean absolute error was 0.10 of a layer (17% of the mean size) in rev-vdW-DF2, 0.14 (23%) in r²SCAN+rVV10, 0.10 (17%) in optB88-vdW and 0.08 (14%) in RPBE. Ours end where one more molecule binds by under 30 kT, partly at assumed temperatures, and Cl's and Br's were 56% and 31% too dense in rev-vdW-DF2, though slow sticking may limit the measured ones. Against 2 measured falls of binding with coverage on Ru, the mean absolute error was 0.18 eV (41% of the mean size) in rev-vdW-DF2, 0.15 (34%) in r²SCAN+rVV10, 0.18 (40%) in optB88-vdW and 0.07 (16%) in RPBE. So rev-vdW-DF2 met our pass mark (20% in the layers, and 0.2 eV and 50% in the falls). No measured case was of a large ligand, or on Mo or a compound.", "For 42 random fragments and faces, a search twice as long from another seed differed by 0.010 eV a copy on average over 216 counts (4% of their mean change with coverage), and 0.24 at worst, where no atom of the slab had moved by over 0.8 Å. Where one had, it was 0.037 eV a copy on average over 69 counts (11% of their mean change with coverage), and 0.23 at worst.", "In 54 random cases with no spin in the narrower cells, VASP's r²SCAN+rVV10 gave the changes in a copy's mean energy with coverage within 0.011 eV of this program's on average (2.4% of their mean size), and 0.05 eV at worst."], "search": "At each count the learned potential PET-MAD began 64 to 96 relaxations, of ordered and random arrangements and of changes to the lowest. Another learned potential also ranked the lowest, with short anneals. DFT relaxed up to 5 of each count, and a lower one may exist.", "reaction": "2 CH4(g) → C2H5* + 1.5 H2(g)", "how_to_read": "A further copy's energy is the mean for those added since the row before. Structures have z from the clean slab's highest atom, and leave out H. Distances between copies leave out H.", "clean_face_in_rev-vdW-DF2": {"sides_Å": [[10.2, 0.0], [-5.1, 8.84]], "repeats_of_its_smallest_cell": 16, "work_function_eV": 5.02, "highest_atoms_Å": "Cu -0.03 1.49 -2.06; Cu -1.30 3.70 -2.06; Cu -2.58 5.91 -2.06; Cu -3.85 8.12 -2.06; Cu 2.52 1.49 -2.06; Cu 1.25 3.70 -2.06; Cu -0.03 5.91 -2.06; Cu -1.30 8.12 -2.06; Cu 5.08 1.49 -2.06; Cu 3.80 3.70 -2.06; Cu 2.52 5.91 -2.06; Cu 1.25 8.12 -2.06; Cu 7.63 1.49 -2.06; Cu 6.35 3.70 -2.06; Cu 5.07 5.91 -2.06; Cu 3.80 8.12 -2.06; Cu 1.24 0.75 0.00; Cu -0.03 2.96 0.00; Cu -1.31 5.17 0.00; Cu -2.58 7.38 0.00; Cu 3.80 0.75 0.00; Cu 2.52 2.96 0.00; Cu 1.24 5.17 0.00; Cu -0.03 7.38 0.00; Cu 6.35 0.75 0.00; Cu 5.07 2.96 0.00; Cu 3.80 5.17 0.00; Cu 2.52 7.38 0.00; Cu 8.90 0.75 0.00; Cu 7.62 2.96 0.00; Cu 6.35 5.17 0.00; Cu 5.07 7.38 0.00"}, "layers": [{"copies": 1, "per_nm²": 1.1, "each_further_copy_eV": {"rev-vdW-DF2": 1.62, "r²SCAN+rVV10": 1.57, "optB88-vdW": 1.61, "RPBE": 2.37, "range": "0.80 eV, 45% of their mean size (0.05 eV without RPBE)", "signs": "agree"}, "in_rev-vdW-DF2": {"copies_by_their_bonds": {"C to 2 Cu": 1}, "bonds_to_the_slab_Å": {"C–Cu": "2.11 to 2.31"}, "mean_bader_charge_e": -0.25, "work_function_eV": 4.61, "largest_move_of_a_slab_atom_Å": 0.15, "structure_Å": "C 0.50 1.95 1.94; C 1.31 2.93 2.79"}}, {"copies": 2, "per_nm²": 2.2, "each_further_copy_eV": {"rev-vdW-DF2": 1.63, "r²SCAN+rVV10": 1.61, "optB88-vdW": 1.58, "RPBE": 2.37, "range": "0.79 eV, 44% of their mean size (0.05 eV without RPBE)", "signs": "agree"}, "mean_of_all_copies_eV": {"rev-vdW-DF2": 1.62, "r²SCAN+rVV10": 1.59, "optB88-vdW": 1.59, "RPBE": 2.37}, "in_rev-vdW-DF2": {"copies_by_their_bonds": {"C to 1 Cu": 1, "C to 2 Cu": 1}, "bonds_to_the_slab_Å": {"C–Cu": "2.09 to 2.38"}, "to_the_nearest_other_copy_Å": "4.34", "mean_bader_charge_e": -0.26, "work_function_eV": 4.35, "largest_move_of_a_slab_atom_Å": 0.16, "structure_Å": "C -0.65 8.25 1.97; C 0.61 8.38 2.83; C 4.43 6.50 1.96; C 5.68 6.43 2.84"}}, {"copies": 3, "per_nm²": 3.3, "each_further_copy_eV": {"rev-vdW-DF2": 1.59, "r²SCAN+rVV10": 1.56, "optB88-vdW": 1.54, "RPBE": 2.45, "range": "0.91 eV, 51% of their mean size (0.05 eV without RPBE)", "signs": "agree"}, "mean_of_all_copies_eV": {"rev-vdW-DF2": 1.61, "r²SCAN+rVV10": 1.58, "optB88-vdW": 1.58, "RPBE": 2.4}, "in_rev-vdW-DF2": {"copies_by_their_bonds": {"C to 1 Cu": 2, "C to 2 Cu": 1}, "bonds_to_the_slab_Å": {"C–Cu": "2.09 to 2.33"}, "to_the_nearest_other_copy_Å": "3.91 to 4.21", "mean_bader_charge_e": -0.27, "work_function_eV": 4.14, "largest_move_of_a_slab_atom_Å": 0.16, "structure_Å": "C 0.46 2.01 1.97; C -0.79 1.76 2.81; C -0.61 6.38 1.95; C 0.66 6.20 2.80; C 4.52 6.48 1.96; C 5.78 6.35 2.82"}}, {"copies": 4, "per_nm²": 4.4, "each_further_copy_eV": {"rev-vdW-DF2": 1.54, "r²SCAN+rVV10": 1.5, "optB88-vdW": 1.49, "RPBE": 2.43, "range": "0.94 eV, 54% of their mean size (0.05 eV without RPBE)", "signs": "agree"}, "mean_of_all_copies_eV": {"rev-vdW-DF2": 1.59, "r²SCAN+rVV10": 1.56, "optB88-vdW": 1.55, "RPBE": 2.41}, "in_rev-vdW-DF2": {"copies_by_their_bonds": {"C to 1 Cu": 2, "C to 2 Cu": 2}, "bonds_to_the_slab_Å": {"C–Cu": "2.09 to 2.36"}, "to_the_nearest_other_copy_Å": "3.78 to 3.87", "mean_bader_charge_e": -0.28, "work_function_eV": 4.0, "largest_move_of_a_slab_atom_Å": 0.16, "structure_Å": "C -1.73 6.17 1.98; C -0.51 6.63 2.78; C 2.12 1.92 1.95; C 1.48 2.98 2.84; C 3.65 7.38 1.95; C 3.32 8.60 2.82; C 5.39 3.99 1.95; C 6.08 2.97 2.86"}}, {"copies": 5, "per_nm²": 5.5, "each_further_copy_eV": {"rev-vdW-DF2": 1.83, "r²SCAN+rVV10": 1.79, "optB88-vdW": 1.79, "RPBE": 3.11, "range": "1.32 eV, 62% of their mean size (0.04 eV without RPBE)", "signs": "agree"}, "mean_of_all_copies_eV": {"rev-vdW-DF2": 1.64, "r²SCAN+rVV10": 1.6, "optB88-vdW": 1.6, "RPBE": 2.55}, "in_rev-vdW-DF2": {"copies_by_their_bonds": {"C to 2 Cu": 3, "C to 1 Cu": 2}, "bonds_to_the_slab_Å": {"C–Cu": "2.03 to 2.36"}, "to_the_nearest_other_copy_Å": "3.44 to 3.56", "mean_bader_charge_e": -0.28, "work_function_eV": 4.0, "largest_move_of_a_slab_atom_Å": 0.2, "structure_Å": "C -1.73 5.25 2.18; C -0.74 6.07 3.00; C 1.96 3.81 1.98; C 0.93 3.07 2.82; C 4.48 6.45 1.92; C 3.60 7.37 2.77; C 6.99 1.93 1.95; C 6.02 2.78 2.78; C 2.19 -0.20 1.87; C 3.25 0.51 2.71"}}, {"copies": 6, "per_nm²": 6.7, "each_further_copy_eV": {"rev-vdW-DF2": 2.12, "r²SCAN+rVV10": 2.13, "optB88-vdW": 2.08, "RPBE": 3.26, "range": "1.18 eV, 49% of their mean size (0.05 eV without RPBE)", "signs": "agree"}, "mean_of_all_copies_eV": {"rev-vdW-DF2": 1.72, "r²SCAN+rVV10": 1.69, "optB88-vdW": 1.68, "RPBE": 2.67}, "in_rev-vdW-DF2": {"copies_by_their_bonds": {"C to 1 Cu": 3, "C to 2 Cu": 3}, "bonds_to_the_slab_Å": {"C–Cu": "2.07 to 2.38"}, "to_the_nearest_other_copy_Å": "3.32 to 3.51", "mean_bader_charge_e": -0.28, "work_function_eV": 3.95, "largest_move_of_a_slab_atom_Å": 0.28, "structure_Å": "C 0.55 6.06 1.94; C 1.62 6.64 2.86; C -2.00 1.65 1.94; C -0.93 2.22 2.86; C 7.19 4.99 2.17; C 6.42 4.37 3.34; C 4.64 0.57 2.17; C 3.87 -0.05 3.34; C 6.11 8.23 1.76; C 5.16 7.67 2.84; C 3.56 3.80 1.76; C 2.62 3.25 2.83"}}, {"copies": 7, "per_nm²": 7.8, "each_further_copy_eV": {"rev-vdW-DF2": 2.66, "r²SCAN+rVV10": 2.62, "optB88-vdW": 2.61, "RPBE": 3.89, "range": "1.28 eV, 43% of their mean size (0.05 eV without RPBE)", "signs": "agree"}, "mean_of_all_copies_eV": {"rev-vdW-DF2": 1.86, "r²SCAN+rVV10": 1.82, "optB88-vdW": 1.81, "RPBE": 2.84}, "in_rev-vdW-DF2": {"copies_by_their_bonds": {"C to 1 Cu": 5, "C to 2 Cu": 2}, "bonds_to_the_slab_Å": {"C–Cu": "2.02 to 2.29"}, "to_the_nearest_other_copy_Å": "3.16 to 3.27", "mean_bader_charge_e": -0.27, "work_function_eV": 3.97, "largest_move_of_a_slab_atom_Å": 0.21, "structure_Å": "C 3.67 8.01 1.79; C 4.26 7.59 3.14; C -2.58 3.09 2.18; C -1.62 2.75 3.30; C 5.18 0.52 1.93; C 5.96 0.10 3.17; C 0.43 5.54 1.91; C 1.30 5.25 3.13; C 1.16 1.58 2.02; C 2.08 1.24 3.19; C -3.16 6.67 1.96; C -2.31 6.53 3.22; C 4.04 3.94 1.87; C 4.72 3.88 3.24"}}, {"copies": 8, "per_nm²": 8.9, "each_further_copy_eV": {"rev-vdW-DF2": 4.12, "r²SCAN+rVV10": 4.28, "optB88-vdW": 4.06, "RPBE": 5.67, "range": "1.61 eV, 36% of their mean size (0.22 eV without RPBE)", "signs": "agree"}, "mean_of_all_copies_eV": {"rev-vdW-DF2": 2.14, "r²SCAN+rVV10": 2.13, "optB88-vdW": 2.09, "RPBE": 3.19}, "in_rev-vdW-DF2": {"copies_by_their_bonds": {"C to 1 Cu": 8}, "bonds_to_the_slab_Å": {"C–Cu": "2.03 to 2.04"}, "to_the_nearest_other_copy_Å": "3.19", "mean_bader_charge_e": -0.25, "work_function_eV": 4.17, "largest_move_of_a_slab_atom_Å": 0.19, "structure_Å": "C 8.05 0.25 1.98; C 8.28 1.00 3.29; C 2.95 4.67 1.98; C 3.18 5.42 3.29; C 2.95 0.25 1.98; C 3.18 1.00 3.29; C -2.15 4.67 1.98; C -1.93 5.42 3.29; C 5.74 2.45 2.01; C 5.51 3.21 3.31; C 0.64 6.87 2.01; C 0.40 7.63 3.31; C 0.64 2.45 2.01; C 0.40 3.21 3.31; C -4.47 6.87 2.01; C -4.70 7.63 3.31"}}, {"copies": 9, "per_nm²": 10.0, "each_further_copy_eV": {"rev-vdW-DF2": 3.86, "r²SCAN+rVV10": 3.56, "optB88-vdW": 4.04, "RPBE": 5.68, "range": "2.12 eV, 49% of their mean size (0.48 eV without RPBE)", "signs": "agree"}, "mean_of_all_copies_eV": {"rev-vdW-DF2": 2.33, "r²SCAN+rVV10": 2.29, "optB88-vdW": 2.31, "RPBE": 3.47}, "in_rev-vdW-DF2": {"copies_by_their_bonds": {"C to 1 Cu": 7, "C to 2 Cu": 2}, "bonds_to_the_slab_Å": {"C–Cu": "2.01 to 2.27"}, "to_the_nearest_other_copy_Å": "3.02 to 3.12", "mean_bader_charge_e": -0.27, "work_function_eV": 4.05, "largest_move_of_a_slab_atom_Å": 0.25, "structure_Å": "C 0.38 2.38 2.09; C 0.03 2.96 3.46; C -1.63 5.21 2.03; C -1.23 6.00 3.26; C 0.12 8.41 1.85; C 0.46 8.91 3.25; C 7.28 2.37 2.05; C 6.82 2.98 3.37; C -3.36 8.31 1.87; C -2.96 8.88 3.23; C 5.22 5.26 1.90; C 5.57 5.93 3.23; C 3.52 8.30 1.90; C 3.83 8.84 3.30; C 3.75 2.43 1.91; C 3.44 2.99 3.31; C 1.72 5.20 2.02; C 2.15 5.96 3.25"}}], "denser_layers": "With 10 copies PET-MAD's relaxations left no such layer: two copies came within bonding distance (64 starts). DFT didn't try that count. So the last row is where the search ended, and a real layer may saturate before or after it.", "whether_the_methods_agree_on_further_copies": {"margin_eV": 0.05, "on_each_member's_sign": {"agree": 9, "disagree": 0}, "on_each_pair's_order": {"agree": 29, "disagree": 3, "too_close_to_tell": 4}}, "run_times": ["a search for a fragment's layers with the learned potential PET-MAD (134 atoms): 4,091 s on 16 vCPUs (AMD EPYC).", "anneals by molecular dynamics, and relaxations with a learned potential, and not DFT, 9 runs (71 to 127 atoms): 99 to 220 s each on one shared H100.", "relaxations with a learned potential, and not DFT, 9 runs (71 to 127 atoms): 2 to 3 s each on one shared H100.", "rev-vdW-DF2 relaxation of a slab in our DFT code, 37 runs (64 to 127 atoms): 33 to 631 s each on 16 vCPUs (AMD EPYC, Intel Xeon).", "rev-vdW-DF2 single point on a slab in our DFT code, with a search for lower electronic states, 8 runs (64 to 106 atoms): 61 to 839 s each on 16 vCPUs (AMD EPYC, Intel Xeon).", "r²SCAN+rVV10 single point on a slab in our DFT code, with a search for lower electronic states, 7 runs (64 to 106 atoms): 156 to 535 s each on 16 vCPUs (AMD EPYC, Intel Xeon).", "optB88-vdW single point on a slab in our DFT code, with a search for lower electronic states, 7 runs (64 to 106 atoms): 51 to 185 s each on 16 vCPUs (AMD EPYC, Intel Xeon).", "RPBE single point on a slab in our DFT code, with a search for lower electronic states, 7 runs (64 to 106 atoms): 42 to 190 s each on 16 vCPUs (AMD EPYC, Intel Xeon).", "rev-vdW-DF2 single point on a slab in our DFT code, with a search for lower electronic states, 3 runs (113 to 127 atoms): 321 to 535 s each on 32 vCPUs (AMD EPYC, Intel Xeon).", "r²SCAN+rVV10 single point on a slab in our DFT code, with a search for lower electronic states, 3 runs (113 to 127 atoms): 115 to 320 s each on 32 vCPUs (AMD EPYC, Intel Xeon).", "optB88-vdW single point on a slab in our DFT code, with a search for lower electronic states, 3 runs (113 to 127 atoms): 40 to 67 s each on 32 vCPUs (AMD EPYC).", "RPBE single point on a slab in our DFT code, with a search for lower electronic states, 3 runs (113 to 127 atoms): 32 to 90 s each on 32 vCPUs (AMD EPYC, Intel Xeon)."]}